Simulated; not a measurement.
{"formula": "AlTe", "space_group": "Fmm2", "property": "band gap", "method": {"name": "HSE06, without phonons or spin–orbit coupling, but for the values that name the coupling", "program": "dft", "known_error": "In our tests on 150 semiconductors to which it gave 1 to 4 eV, HSE06 missed the measured gap by 0.3 eV on average, and was up to about 1 eV too narrow in ionic ones."}, "notes": ["The change that spin–orbit coupling makes to the gap is from HSE06 made self-consistent with it.", "In our tests on 16 gaps under 4 eV, HSE06 with the coupling was 0.2 eV narrower than measured on average, and it can be 1 eV narrower in an ionic crystal.", "Coordinates of k are in the reciprocal axes of the conventional cell."], "structure": {"cell": {"a": 4.092, "b": 17.608, "c": 7.044}, "sites": [["Al", "8c", 0, 0.0728, 0], ["Te", "8c", 0, 0.1448, 0.3341]], "relaxed_in": "r²SCAN+rVV10", "starting_structure": "a calculated one from the Alexandria database"}, "values": {"band_gap_eV": 1.5, "gap_type": "indirect", "valence_top_at": "zone-boundary point k = (0, 1, 0)", "conduction_bottom_at": "zone-boundary point k = (0, 0, 1)", "least_direct_gap_eV": 2.5, "least_direct_gap_at": "zone-boundary point k = (0, 1, 0)", "band_gap_with_spin_orbit_eV": 1.41, "least_direct_gap_with_spin_orbit_eV": 2.42}, "ground_state": {"method": "r²SCAN+rVV10", "program": "dft", "energy_above_hull_meV_per_atom": 6, "band_gap_eV": 1.15, "band_gap_with_spin_orbit_eV": 1.08, "magnetic_order": "none"}, "notes_on_the_results": {"notes": ["The remaining notes are on the crystal's structure and ground state.", "The crystal's relaxation began in space group C2 with 4 atoms in the primitive cell, and ended within 0.03 Å of the higher symmetry of space group Fmm2."]}, "run_times": {"this_property": ["HSE06 single point with band energies (4 atoms, 120 k-points, bands at 4 k-points): 10 s on 16 vCPUs (AMD EPYC).", "HSE06 single point (4 atoms, 32 k-points): 5 s on 16 vCPUs (AMD EPYC).", "HSE06+SOC single point (4 atoms, 32 k-points): 15 s on 16 vCPUs (AMD EPYC).", "Together these used 8.0 vCPU-minutes."]}}